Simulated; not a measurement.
{"formula": "ZnBe2Se3", "space_group": "Cc", "property": "point defect", "of": {"defect": "Zn on Se's site", "site": ["Se", "4a", 0.1047, 0.4183, 0.3682]}, "method": {"name": "DD-RSH-CAM supercell at one k-point, with the atoms held where r²SCAN left them after a search in PBEsol, and corrected for its size", "program": "VASP 6.6.1, with our DFT code for the band gap and the permittivities, and pydefect 0.10.1 for the correction", "known_error": "This sort of defect wasn't checked systematically, but donors' levels deeper than 0.1 eV were 0.4 eV from measured ones on average, and anion vacancies' 0.2 eV."}, "notes": ["Only the nearest neighbours are listed, so longer bonds may be left out.", "The remaining notes are on the crystal's structure and ground state.", "The gap in r²SCAN is typically 20 to 30% too narrow, by our tests."], "caution": "Some of these results are doubtful; see the notes after them.", "structure": {"cell": {"a": 6.517, "b": 11.322, "c": 6.505, "beta": 109.1}, "sites": [["Zn", "4a", 0, 0.0863, 0], ["Be", "4a", -0.0002, 0.4167, 0.0014], ["Be", "4a", 0.002, 0.2543, 0.502], ["Se", "4a", 0.1047, 0.4183, 0.3682], ["Se", "4a", 0.1349, 0.2621, 0.8701], ["Se", "4a", 0.1394, 0.0951, 0.3934]], "relaxed_in": "r²SCAN", "starting_structure": "a calculated one from the Alexandria database"}, "values": {"host_band_gap_eV": 3.98, "stable_charges": [2, 1, 0, -1, -2], "further_charges_may_be_stable": true, "transition_levels": [{"charges": "+2/+1", "above_valence_band_eV": 1.89, "below_conduction_band_eV": 2.09}, {"charges": "+1/0", "above_valence_band_eV": 2.43, "below_conduction_band_eV": 1.55}, {"charges": "0/-1", "above_valence_band_eV": 2.9, "below_conduction_band_eV": 1.07}, {"charges": "-1/-2", "above_valence_band_eV": 3.84, "below_conduction_band_eV": 0.14}]}, "ground_state": {"method": "r²SCAN", "program": "our DFT code", "energy_above_hull_meV_per_atom": 14, "magnetic_order": "none"}, "notes_on_the_results": {"notes": ["Charges from +2 to −4 were calculated, in a supercell of 48 atoms whose images lie 9.9 Å apart. There, at one mean-value k-point, away from Γ, VASP relaxed 24 defect structures with PBEsol, and then, with r²SCAN, the best at each charge that the defect held. A relaxation stops, often at its first step in the second functional, once it is predicted to gain under 4 meV more in the first or 8 meV in the second, and that gain is counted. One that runs out of steps may have up to 50 meV left. The size correction (after Kumagai and Oba) uses a static permittivity of 8.2 to 8.3 by axis. Of three sites it is on the one that is lowest at a charge of −4, by 0.73 and 1.14 eV in PBEsol. Its other charges were started only there, and on another site its levels may differ.", "VASP then ran DD-RSH-CAM on seven of the defect's structures and on the perfect cell, with the atoms held. Those are the states that were stable in r²SCAN or might become so, and the hybrid hasn't tested any other charge. The valence-band top is the perfect cell's highest level, moved by r²SCAN's step from its k-point to the true top, and the gap of 4.0 eV is DD-RSH-CAM's by our DFT code. DD-RSH-CAM's share of exact exchange falls from 100% at short range to 17% at long range, which is the inverse of the crystal's electronic permittivity, and is half way between at 0.4 Å.", "As the Fermi level rises through the gap, the defect's charge seems to go from +2 to +1, then 0, then −1, then −2. (+2/+1) lies 1.89 eV above the valence-band top and 2.09 eV below the conduction-band bottom. (+1/0) lies 2.43 eV above the valence-band top and 1.55 eV below the conduction-band bottom. (0/−1) lies 2.90 eV above the valence-band top and 1.07 eV below the conduction-band bottom. (−1/−2) lies 3.84 eV above the valence-band top and 0.14 eV below the conduction-band bottom.", "Counting from the valence-band top, the study from r²SCAN's energies, in HSE06's gap of 3.5 eV, has (+2/+1) at 1.32 eV; (+1/0) at 1.90 eV; (0/−1) at 2.44 eV; (−1/−2) at 3.40 eV. That puts (+2/+1) 2.21 eV, (+1/0) 1.64 eV, (0/−1) 1.10 eV and (−1/−2) 0.14 eV below HSE06's conduction-band bottom.", "At a charge of −2, it has 3 Be at 2.15 to 2.38 Å and 1 Zn at 2.36 Å, where Se had 3 Be at 2.25 Å and 1 Zn at 2.43 Å, and lies 0.4 Å off the site, and one Zn atom has moved 1.1 Å off its site. At a charge of −1, with one unpaired electron and 78% of the atoms' spin on two Be and one Zn, it has 3 Be at 2.21 to 2.45 Å and 1 Zn at 2.40 Å, where Se had 3 Be at 2.25 Å and 1 Zn at 2.43 Å, and lies 0.4 Å off the site, and one Zn atom has moved 1.1 Å off its site. At a charge of 0, it has 3 Be at 2.21 to 2.59 Å and 1 Zn at 2.41 Å, where Se had 3 Be at 2.25 Å and 1 Zn at 2.43 Å, and lies 0.3 Å off the site, and one Zn atom has moved 1.0 Å off its site. At a charge of +1, with one unpaired electron and 78% of the atoms' spin on one Zn and two Be, it has 3 Be at 2.33 to 2.73 Å and 1 Zn at 2.73 Å, where Se had 3 Be at 2.25 Å and 1 Zn at 2.43 Å, and lies 0.3 Å off the site. At a charge of +2, it has 3 Be at 2.60 to 2.79 Å and 1 Zn at 2.70 Å, where Se had 3 Be at 2.25 Å and 1 Zn at 2.43 Å.", "That near the conduction-band bottom, and at so high a charge, (−1/−2) may not lie in the gap at all, given the error of the correction for the cell's size.", "The study in r²SCAN has these doubts, which the hybrid hasn't tested. A separate search, for the crystal's doping limits, found this defect lower, with a formation energy at the valence-band top of 1.52 eV at a charge of +1, 5.71 eV at −1 and 9.17 eV at −2, though perhaps on another site. So a stable charge or a level may be missing or wrong here."]}, "run_times": {"this_property": ["Our DFT code, r²SCAN DFPT permittivity and Born charges with their ground state (12 atoms, 36 k-points, further k-points of its own for the field's response): 7.1 min on 4 vCPUs (AMD EPYC 7R43).", "Our DFT code, RPA@r²SCAN dielectric matrix at one q-point with its ground state (12 atoms, 3 k-points, 946 empty bands, 150 eV screening cutoff): 17 s on 16 vCPUs (AMD EPYC).", "Our DFT code, DD-RSH-CAM single point (12 atoms, 3×3×3 k-mesh): 67 s on 16 vCPUs (Intel Xeon).", "Our DFT code, DD-RSH-CAM's screened stand-in single point with band energies (12 atoms, 3×3×3 k-mesh, bands at 3 k-points): 43 s on 16 vCPUs (AMD EPYC).", "Our DFT code, r²SCAN single point (12 atoms, 36 k-points): 9 s on 4 vCPUs (Intel Xeon 6975P-C).", "Our DFT code, HSE06 single point with band energies (12 atoms, 3×3×3 k-mesh, bands at 3 k-points): 64 s on 16 vCPUs (Intel Xeon Platinum 8488C).", "Our DFT code, r²SCAN single point with band energies (12 atoms, 100 k-points, bands at 4 k-points): 15 s on 4 vCPUs (AMD EPYC 9R14).", "Our DFT code, r²SCAN DFPT Γ-point phonons, permittivity and Born charges with their ground state (12 atoms, 36 k-points, further k-points of its own for the field's response): 31 s on 16 vCPUs (AMD EPYC).", "pydefect, finite-size charge corrections, 33 runs: 1 to 3 s each on 4 vCPUs, summing to 75 s.", "Its runs, timed or not, include those on the perfect crystal, and the semilocal search for the defect's structures."]}}